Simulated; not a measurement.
{"material": "amorphous Ta₈₃Bi₁₇ oxide", "family": "optical oxide films and glasses", "design": {"base": "Ta", "second": "Bi", "second_percent": 17, "third": null, "third_percent": 0, "fourth": null, "fourth_percent": 0}, "nominal_atomic_percent": {"Bi": 5.11, "O": 69.97, "Ta": 24.92}, "method": "One cell of this glass, which learned potentials quenched from the melt and DFT then relaxed. One cell's values scatter about the glass's. Springs kept the hot anions from pairing. So fast a quench leaves more disorder than a real glass has, and the composition may really crystallise or unmix. VASP then calculated the cells in r²SCAN+rVV10 at one k-point, without spin. A cell counts as relaxed if no force is over 0.15 eV/Å. A learned potential proposes how the ions follow a strain or a field, and directions in which it slides are pinned. That can leave one cell's modulus a fifth too high. The moduli are Voigt's averages, an upper bound. Neighbours are counted within 1.32 times the cation's usual distance to its three nearest anions, and their means are over the cations. The mean bond length averages each kind of bond's median. The formation energy is from the elements' crystals and molecules, whose runs had their own cutoff and k-meshes, with no correction. The electrons' responses are plain r²SCAN's. ε∞ and the Born charges are from our DFT code, by perturbation theory on a 3×3×3 mesh, and the ions' part of κ from its r²SCAN+rVV10 forces at one k-point. For the charges and the ions' part, our DFT code first relaxed each cell's atoms and volume again, in r²SCAN+rVV10. ε∞, the other values and any relaxed structure shown are of the cells as VASP had relaxed them. The spectrum is VASP's, of independent electrons on a 2×2×2 mesh, with the empty bands raised by HSE06's shift. Tauc's line is fitted where α is 30,000 to 200,000 per cm, and no gap is given where it ends well below the cells' lowest transitions. The index is at 633 nm, from our DFT code's ε∞, with that spectrum's dispersion.", "check_against_measurements": {"summary": "Against measurements on dense films and bulk glasses of oxides and oxynitrides, this method's mean error, and its root-mean-square error in a change, were: density 1% low and 5% (45 cases); Young's modulus 18% low and 21% (29 cases); index 1% high and 3% (34 cases); dielectric constant κ 3% low and 37% (76 cases); Tauc gap 13% low and 23% (31 cases, and 1 with no value). Over amorphous materials of all sorts, they were 1% high and 2% for 50 bond lengths, and 1% high and 13% for 53 coordination numbers. No formation energy or thermal conductivity was compared. Those cases had ε∞, the Born charges and the forces from VASP, so the index and κ with our DFT code's haven't been compared with measurements.", "properties": {"density": {"bar": "met", "least_change_taken_as_resolved": "12%"}, "Young's modulus": {"bar": "missed, with an error in a change of 21% (23% among films), against a bar of 11% and 64% for predicting no change", "least_change_taken_as_resolved": "26%"}, "refractive index": {"bar": "missed, with an error in a change of 4.1% among films, against a bar of 3.5% and 19% for predicting no change", "least_change_taken_as_resolved": "7%"}, "dielectric constant κ": {"bar": "missed, with an error in a change of 37% (45% among films), against a bar of 15% and 90% for predicting no change", "least_change_taken_as_resolved": "57%"}, "Tauc gap": {"bar": "missed, with an error in a change of 23%, against a bar of 9% and 39% for predicting no change", "least_change_taken_as_resolved": "26%"}, "mean bond length": {"bar": "missed, with an error in a change of 2.7% among films, against a bar of 2% and 22% for predicting no change", "least_change_taken_as_resolved": "4%"}, "mean coordination number": {"bar": "missed, with an error in a change of 13% (15% among films), against a bar of 10% and 69% for predicting no change", "least_change_taken_as_resolved": "17%"}}}, "atoms_in_the_cell": {"Bi": 5, "O": 70, "Ta": 25}, "density_g_per_cm3": 7.771, "youngs_modulus_gpa": 75.811, "mean_coordination": 5.733, "mean_bond_length_angstrom": 2.031, "formation_energy_ev_per_atom": -2.833, "static_dielectric_constant": 21.287, "refractive_index": 2.175, "tauc_gap_ev": 4.386, "bulk_modulus_gpa": 38.765, "shear_modulus_gpa": 32.286, "electronic_dielectric_constant": 4.519, "hse06_gap_between_levels_at_gamma_ev": 4.197, "failures": [], "structure_from_the_learned_potential": {"cubic_cell_side_angstrom": 11.351, "positions_angstrom": {"Bi": [[0.75, 1.728, 6.922], [9.634, 3.92, 2.093], [8.027, 5.666, 9.496], [8.034, 0.127, 0.376], [4.252, 0.421, 7.409]], "O": [[7.82, 9.973, 10.049], [3.068, 8.684, 11.249], [8.412, 9.254, 7.425], [3.625, 1.241, 2.997], [9.958, 3.259, 0.146], [2.543, 0.196, 5.682], [2.036, 8.639, 5.05], [4.419, 5.446, 1.453], [3.91, 2.392, 0.19], [4.337, 11.076, 0.79], [2.413, 10.229, 3.041], [7.436, 5.941, 0.307], [1.652, 2.432, 4.246], [11.341, 8.273, 2.997], [9.757, 4.586, 6.666], [0.225, 3.348, 8.244], [10.954, 9.485, 5.945], [10.626, 3.717, 4.198], [9.822, 1.614, 5.458], [6.816, 6.585, 6.036], [1.05, 4.49, 6.143], [5.802, 9.482, 6.469], [2.992, 4.749, 3.654], [6.893, 1.416, 10.482], [5.204, 3.93, 4.965], [8.015, 11.11, 4.63], [6.512, 0.754, 1.859], [10.716, 6.961, 0.98], [7.657, 2.937, 6.797], [8.388, 4.954, 4.398], [10.026, 4.631, 9.401], [8.016, 8.699, 0.983], [0.817, 6.252, 4.062], [2.769, 7.503, 2.444], [8.719, 7.092, 2.698], [4.608, 5.569, 7.245], [9.847, 6.8, 8.267], [6.309, 6.105, 3.174], [5.319, 7.926, 1.264], [6.905, 3.917, 9.308], [0.439, 4.66, 2.195], [4.427, 7.645, 4.995], [10.605, 9.589, 0.202], [9.521, 7.502, 5.36], [0.19, 0.21, 3.912], [6.328, 7.792, 8.331], [7.124, 8.561, 4.139], [9.001, 2.09, 8.864], [5.392, 2.291, 7.499], [10.927, 9.394, 8.78], [2.596, 1.871, 7.948], [3.895, 0.738, 9.633], [1.952, 6.215, 0.491], [0.255, 7.027, 6.628], [4.916, 9.94, 3.633], [1.155, 2.484, 10.506], [5.532, 0.715, 5.278], [5.014, 9.806, 9.435], [9.458, 1.736, 2.52], [6.713, 0.196, 8.028], [11.333, 0.78, 8.698], [10.213, 0.779, 10.862], [5.435, 3.207, 2.376], [4.282, 6.468, 10.174], [3.572, 7.726, 7.842], [1.466, 5.849, 8.63], [7.551, 2.551, 4.367], [3.442, 4.094, 9.305], [1.739, 10.8, 10.437], [9.541, 10.216, 2.704]], "Ta": [[4.833, 1.495, 1.624], [3.402, 8.733, 3.734], [9.039, 3.407, 5.388], [1.171, 4.262, 4.321], [0.292, 7.974, 4.965], [11.149, 5.287, 7.793], [9.657, 0.483, 3.852], [3.352, 5.942, 8.617], [2.083, 0.528, 3.964], [11.278, 10.738, 10.084], [7.126, 2.128, 8.755], [2.903, 2.438, 9.896], [10.073, 8.479, 7.367], [7.02, 7.162, 1.593], [3.667, 10.357, 10.626], [0.849, 6.512, 1.991], [10.578, 2.613, 9.866], [7.974, 6.799, 4.591], [6.388, 10.164, 4.793], [4.827, 4.746, 3.176], [6.818, 9.696, 8.564], [9.836, 8.67, 1.672], [5.174, 7.39, 6.786], [6.146, 2.478, 5.617], [3.727, 6.978, 0.536]]}}, "structure_relaxed_by_dft": {"cubic_cell_side_angstrom": 11.264, "positions_angstrom": {"Bi": [[0.733, 1.598, 6.817], [9.508, 3.847, 2.097], [7.944, 5.799, 9.49], [8.05, 0.186, 0.449], [4.254, 0.352, 7.391]], "O": [[7.805, 9.877, 10.025], [3.036, 8.638, 11.18], [8.416, 9.267, 7.372], [3.766, 1.243, 2.974], [9.644, 3.252, 0.084], [2.659, 0.085, 5.589], [2.113, 8.48, 4.775], [4.402, 5.443, 1.411], [3.812, 2.328, 0.237], [4.526, 10.942, 0.773], [2.51, 10.12, 2.859], [6.955, 6.359, 0.284], [1.753, 2.364, 4.211], [11.177, 8.165, 2.898], [9.622, 4.678, 6.549], [0.077, 3.253, 8.025], [10.948, 9.454, 5.82], [10.57, 3.566, 4.18], [9.775, 1.559, 5.517], [6.819, 6.476, 5.977], [1.065, 4.466, 6.073], [5.826, 9.363, 6.455], [2.953, 4.742, 3.569], [6.7, 1.514, 10.57], [5.083, 3.83, 4.89], [8.063, 10.95, 4.674], [6.596, 0.714, 2.017], [10.493, 6.86, 0.891], [7.593, 2.945, 6.802], [8.413, 4.874, 4.256], [9.996, 4.628, 9.315], [7.754, 8.901, 1.186], [0.644, 6.13, 3.973], [2.479, 7.361, 2.343], [8.562, 7.012, 2.575], [4.639, 5.495, 7.171], [9.751, 6.789, 8.173], [6.245, 6.022, 3.22], [4.857, 7.998, 1.833], [6.847, 4.006, 9.261], [0.407, 4.506, 2.126], [4.462, 7.599, 4.881], [10.42, 9.48, 0.154], [9.461, 7.497, 5.279], [0.298, 0.191, 3.892], [6.382, 7.653, 8.285], [7.035, 8.444, 3.991], [8.839, 2.01, 8.877], [5.315, 2.295, 7.501], [10.971, 9.315, 8.69], [2.553, 1.801, 7.925], [3.948, 0.744, 9.583], [1.817, 6.057, 0.362], [0.29, 7.008, 6.559], [4.926, 9.992, 3.64], [1.091, 2.587, 10.392], [5.583, 0.666, 5.334], [4.985, 9.664, 9.336], [9.419, 1.656, 2.505], [6.617, 0.211, 8.081], [11.186, 0.755, 8.632], [10.223, 0.801, 10.856], [5.536, 3.228, 2.241], [4.187, 6.471, 10.103], [3.564, 7.657, 7.709], [1.473, 5.741, 8.543], [7.502, 2.519, 4.366], [3.497, 4.036, 9.237], [1.768, 10.824, 10.444], [9.534, 10.142, 2.694]], "Ta": [[4.949, 1.477, 1.58], [3.561, 8.621, 3.447], [8.985, 3.346, 5.382], [1.182, 4.18, 4.259], [0.367, 7.917, 4.853], [11.053, 5.248, 7.693], [9.68, 0.434, 3.861], [3.354, 5.875, 8.534], [2.21, 0.476, 3.887], [11.229, 10.663, 10.036], [6.976, 2.177, 8.809], [2.866, 2.418, 9.83], [10.075, 8.459, 7.268], [6.732, 7.372, 1.766], [3.702, 10.291, 10.56], [0.716, 6.393, 1.919], [10.454, 2.621, 9.772], [7.96, 6.694, 4.532], [6.404, 10.076, 4.781], [4.814, 4.684, 3.122], [6.829, 9.596, 8.528], [9.662, 8.574, 1.639], [5.169, 7.311, 6.687], [6.093, 2.465, 5.634], [3.501, 6.883, 0.568]]}}, "run_times": ["r²SCAN response to a field in our DFT code, 8 runs (100 atoms): 42 to 64 s each on one H100.", "r²SCAN+rVV10 relaxation in our DFT code, 4 runs (100 atoms): 104 to 202 s each on 8 vCPUs (AMD EPYC, Intel Xeon).", "r²SCAN+rVV10 force constants in our DFT code, along moves proposed by the learned potential PET-MAD-S 1.6, 4 runs (100 atoms): 205 to 943 s each on 8 vCPUs (AMD EPYC, Intel Xeon)."]}